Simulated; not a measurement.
{"formula": "Gd2TeSe2", "space_group": "Immm", "property": "magnetic ground state among collinear orders", "method": {"name": "r²SCAN+rVV10", "program": "dft", "known_error": "On compounds whose moments are Gd's in our tests, it told rightly whether a magnet has a net moment or is an antiferromagnet in 74 of 88, and gave a net moment to 14 of the 68 antiferromagnets. Its competing phases and elements may have used any of our builds. Put on one zero, their energies agreed within 0.13 meV per atom in nine of ten, but about one magnetic run in fifty ended in another state."}, "notes": ["The moments are spins alone, and a site's is that within a sphere whose radius is about 0.4 of its atom's shortest bond.", "The values with spin–orbit coupling rest on a further run, with no atom moved and the spins started along c. All the others leave it out.", "The gap in r²SCAN+rVV10 is typically 20 to 30% too narrow, by our tests.", "With spin–orbit coupling a gap in r²SCAN+rVV10 is usually too narrow, so it needn't be nearer the real one than the gap without."], "caution": "Some of these results are doubtful; see the notes after them.", "structure": {"cell": {"a": 4.278, "b": 5.674, "c": 13.457}, "sites": [["Gd", "4i", 0, 0, 0.1651], ["Te", "2b", 0, 0.5, 0.5], ["Se", "4j", 0.5, 0, 0.308]], "relaxed_in": "r²SCAN+rVV10", "starting_structure": "a calculated one, made by putting other elements into a structure from the Materials Project or the Crystallography Open Database and relaxing it with the learned potential PET-OMat"}, "values": {"magnetic_order": "antiferromagnetic", "kind_of_order_is_decided_in_this_method": true, "net_moment_μB_per_formula_unit": 0.0, "site_moments_μB": {"Gd": [6.99, -6.99]}, "with_spin_orbit": {"sizes_of_spin_moments_μB": {"Gd": 6.97}}, "without_it_on_the_same_k_points": {"sizes_of_spin_moments_μB": {"Gd": 6.99}}, "list_of_orders": [{"order": "the ground state's order (spins opposed in half of the Gd–Gd pairs at 4.22 Å, none at 4.28 Å, all at 4.44 Å, all at 5.67 Å and all at 6.17 Å)", "energy_meV_per_magnetic_atom": -6.0}, {"order": "spins opposed in half of the Gd–Gd pairs at 4.22 Å, all at 4.28 Å, none at 4.44 Å, all at 5.67 Å and all at 6.17 Å", "energy_meV_per_magnetic_atom": -5.7}, {"order": "spins opposed in all of the Gd–Gd pairs at 4.22 Å, none at 4.28 Å, all at 4.44 Å, none at 5.67 Å and all at 6.17 Å", "energy_meV_per_magnetic_atom": -5.2}, {"order": "spins opposed in half of the Gd–Gd pairs at 4.22 Å, all at 4.28 Å, none at 4.44 Å, none at 5.67 Å and all at 6.17 Å", "energy_meV_per_magnetic_atom": -4.1}, {"order": "parallel spins", "energy_meV_per_magnetic_atom": 0}]}, "ground_state": {"method": "r²SCAN+rVV10", "program": "dft", "energy_above_hull_meV_per_atom": 33}, "notes_on_the_results": {"notes": ["By their coarse meshes of k-points, the list's energies can be several meV off.", "Spins are opposed in half of the Gd–Gd pairs at 4.22 Å and in none at 4.28 Å. The spins form (011) layers 1.7 to 3.5 Å apart, two up and two down. The pairs that Te or Se bridges at over 140° are Gd–Se–Gd at 5.67 Å (165°), all opposed; and Gd–Te–Gd at 6.17 Å (180°), all opposed.", "This is the lowest state found from ten collinear starts. The list's distances and energies, per Gd, are from rougher runs with fewer k-points, on the structure relaxed from parallel spins. With the full k-points, and relaxed only where that promised a gain, this state lies 5.8 meV per Gd below parallel spins. Relaxing this order promised next to no gain, so its structure is the one to which the parallel start relaxed. The list leaves out further states, from −3.8 up."]}}